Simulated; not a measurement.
{"formula": "Sc4PtSnO", "space_group": "Cmcm", "property": "optical response and colour of a metal", "method": {"name": "r²SCAN", "program": "dft", "known_error": "In our tests on 21 metals, its reflectance near 633 nm missed the measured one by 4 percentage points in the median, but by 19 to 28 in copper, TiN and AuAl₂, and in an earlier test by 38 in VN."}, "notes": ["The spectrum is that of independent particles, without local fields or spin–orbit coupling. The free electrons' damping isn't calculated, but taken as 0.1 eV. The transitions between bands are smeared by 0.1 eV, and their lifetimes, which would smooth peaks and dips, are left out.", "A reflectance is a flat surface's at normal incidence, and the colour is that of its mirror reflection in daylight. They and ε are means over polarisations. The film is free-standing and has that mean ε, and the sunlight is AM1.5G. The sphere is far smaller than the wavelength, and a value for a range is a mean over photon energy.", "The lowest plasmon is taken as the first energy at which ε₁ rises through zero with an ε₂ under 2, or under 5 if that zero is sharp. The strongest peak of energy loss can lie far higher. Over 8 eV ε₁ often grazes zero, so the plasmon can be many eV wide, and another zero could have counted. Its energy hasn't been tested against measurement."], "values": {"unscreened_plasma_energy_of_free_electrons_eV": 1.59, "least_unscreened_plasma_energy_over_polarisations_eV": 1.05, "polarisation_of_plasmon_and_onset": "along a", "lowest_plasmon_eV": 9.27, "interband_onset_eV": null, "reflectance_percent": {"450 nm": 43, "550 nm": 47, "633 nm": 49, "650 nm": 48}, "permittivity_at_633_nm": {"ε1": 5.5, "ε2": 19}, "interband_ε2": {"0.5 eV": 31, "0.75 eV": 32, "1 eV": 28, "1.25 eV": 22, "1.5 eV": 17, "2 eV": 19, "3 eV": 11, "5 eV": 8.5}, "colour_CIELAB": {"L*": 75, "a*": 2, "b*": 5, "C*": 5}, "sunlight_absorbed_by_an_opaque_piece_percent": 51, "daylight_through_a_10_nm_film_percent": 28, "width_of_hyperbolic_range_eV": 0.0, "absorption_of_a_small_sphere_in_water_um2_per_um3": {"400 to 700 nm": 17, "700 to 1350 nm": 6.0}, "mean_interband_ε2_from_800_to_2500_nm": 26}, "structure": {"cell": {"a": 6.08, "b": 14.42, "c": 6.082}, "sites": [["Sc", "4c", 0, 0.0613, 0.25], ["Sc", "4c", 0, 0.4105, 0.25], ["Sc", "8d", 0.25, 0.25, 0], ["Pt", "4c", 0, 0.8792, 0.25], ["Sn", "4c", 0, 0.6086, 0.25], ["O", "4c", 0, 0.2565, 0.25]], "relaxed_in": "r²SCAN", "starting_structure": "a calculated one from the Alexandria database"}, "ground_state": {"method": "r²SCAN", "program": "dft", "energy_above_hull_meV_per_atom": 107, "magnetic_order": "none"}, "notes_on_the_results": {"notes": ["The free electrons' plasma energy is 1.59 eV (1.8 along a, 1.0 along b and 1.8 along c). The plasmon is given for light polarised along a, where the crystal conducts best. That polarisation's ε₁ first rises through zero at 0.47 eV, but with an ε₂ of 29 that is too damped to count as a plasmon. The lowest zero that is sharp, or has little loss, is the plasmon at 9.27 eV.", "For light polarised along a, the ε₂ of the transitions between bands is already over 1 at 0.3 eV, the lowest energy that is looked at, so no onset is given. A clear window, in which it stays under 1 just above the plasmon, is looked for only where the plasmon lies under 5 eV.", "At 633 nm, by axis, ε is 7.1 + 15i along a, 8.7 + 26i along b and 0.81 + 17i along c. Depending on the polarisation, it reflects 43% along a, 54% along b and 50% along c, a contrast of 10 points by the unrounded values.", "The absorption of a small sphere of it in water has no strong, clear peak between 0.5 and 5 eV, but rises to 61 μm² per μm³ by 5 eV. The sphere's plasmon needs ε₁ near −3.5 and a small ε₂.", "From 2.01 eV to 2.62 eV, ε₁ is negative for one polarisation and positive for another, and that is the widest of several such stretches. But to count as hyperbolic it has to be larger in size than ε₂ in both, and no such range is 0.05 eV wide. Within that stretch it comes nearest at 2.24 eV, where ε is 2.7 + 14i along a, −2.0 + 18i along b and 0.65 + 11i along c."]}, "run_times": {"this_property": ["r²SCAN single point with independent-particle optics (14 atoms, 216 k-points, 108-point k-mesh for the optics, 211 bands, k·p interpolation between the k-points): 3.9 min on 4 vCPUs (Intel Xeon)."]}}